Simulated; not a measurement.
{"formula": "Pd2VTe4", "space_group": "C2/m", "property": "orbital make-up of the electronic states", "method": {"name": "r²SCAN, with Löwdin's projections of the states", "program": "our DFT code", "known_error": "In our tests on 61 crystals, our DFT code and VASP agreed within 0.05 eV on a centre and 1 point on a share nine times in ten, but another choice of orbitals often changes a share by 10 to 60% of itself, and typically moves a centre by 0.1 eV, or by 0.3 for an early metal's d and 0.7 for a metal's p."}, "notes": ["Our DFT code projects the states on free atoms' orbitals, made orthogonal by Löwdin's method, and our own script averages over energy, so counts and shares are approximate.", "A shell's centre is the mean energy of the middle 80% of its filled states, over all its element's atoms, and its marks are the means around their 10% and 90% points. Its count includes its share of the bonds, so a formally empty shell has one too.", "Energies are from the Fermi level, and states are counted down to −12 eV, or −17 for V 3d, Te 5s and Te 5p. A shell may have gaps between its marks, so its centre is a mean and needn't be a level. Weight in a distant band can pull a mark far out, and the centre too.", "Densities of states are of both spins, and are converged to about 5%, except beside narrow peaks and in dips. Those at the Fermi level are averaged over about 0.1 eV, so beside a steep edge they take in its tail.", "The rest of the states lies in shells that aren't named, such as most elements' outer s, or in no orbital, as between the atoms. Most metals' empty p shells aren't projected on, so their neighbours' counts and shares take in part of that weight.", "These states are calculated without spin–orbit coupling, which would split Te 5p.", "The remaining notes are on the crystal's structure and ground state.", "r²SCAN can give a metal moments that are too large, or that the real one lacks, and can choose the wrong order."], "structure": {"cell": {"a": 13.248, "b": 4.109, "c": 7.056, "beta": 120.3}, "sites": [["Pd", "4i", 0.2586, 0, 0.2803], ["V", "2a", 0, 0, 0], ["Te", "4i", 0.1186, 0, 0.4516], ["Te", "4i", 0.3751, 0, 0.0423]], "relaxed_in": "r²SCAN", "starting_structure": "a calculated one from the Alexandria database"}, "values": {"filled_shells": {"Pd 4d": {"electrons_per_atom": 9.2, "centre_eV": -3.48, "lower_mark_eV": -5.0, "upper_mark_eV": -1.7}, "V 3d": {"electrons_per_atom": 3.9, "centre_eV": -1.71, "lower_mark_eV": -4.5, "upper_mark_eV": -0.4}, "Te 5s": {"electrons_per_atom": 1.8, "centre_eV": -11.86, "lower_mark_eV": -12.7, "upper_mark_eV": -7.8}, "Te 5p": {"electrons_per_atom": 4.2, "centre_eV": -3.56, "lower_mark_eV": -5.7, "upper_mark_eV": -1.0}}, "states_at_the_fermi_level_per_eV_per_atom": 0.55, "mean_states_per_eV_per_atom_in_ranges_from_the_fermi_level": {"−1.5 to 0 eV": 0.61, "−0.3 to 0 eV": 0.52, "0 to 0.3 eV": 0.66, "0 to 1.5 eV": 0.56}, "shares_at_the_fermi_level_percent": {"Te 5p": 49, "Pd 4d": 22, "V 3d": 21, "Te 5s": 3, "the rest": 4}, "states_at_the_fermi_level_per_eV_per_atom_of_its_element": {"Pd 4d": 0.43, "V 3d": 0.81, "Te 5s": 0.032, "Te 5p": 0.47}}, "ground_state": {"method": "r²SCAN", "program": "our DFT code", "energy_above_hull_meV_per_atom": 54, "magnetic_order": "antiferromagnetic"}, "notes_on_the_results": {"notes": ["Within 1.5 eV of the Fermi level the density of states, per eV and atom and averaged over about 0.1 eV, is highest (0.83) at −1.10 eV. Within 1.5 eV of the Fermi level it is lowest (0.15) at the upper end of that range."]}, "run_times": {"this_property": ["Our DFT code, r²SCAN single point with density of states (14 atoms, 135 k-points, 960-point k-mesh for the density of states, spin-polarised): 83 s on 16 vCPUs (AMD EPYC)."]}}